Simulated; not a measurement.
{"formula": "ScAu2Ge", "space_group": "Cmcm", "property": "Bader charges", "method": {"name": "r²SCAN, with Bader's analysis of the density", "program": "our DFT code", "known_error": "In our tests on over 100 crystals, our DFT code's and VASP's mean charges of an element differed by 0.01 e in the median, and by about 0.3 e at most, in perchlorates, where our DFT code's match a calculation with all the electrons."}, "notes": ["A Bader charge is not an oxidation state: in a salt it's usually smaller, and in an alloy it also counts how the atoms share the space.", "Our own script averages the atoms' charges, and gives any maximum of the density on a bond between two like atoms of a non-metal or metalloid to those atoms.", "Electrons between the atoms, as in an electride, count as an atom's unless the density has a maximum there.", "The values leave out spin–orbit coupling."], "values": {"mean_charges_e": {"Sc": 1.69, "Au": -0.83, "Ge": -0.03}, "mean_basin_volumes_Å3": {"Sc": 11.6, "Au": 22.8, "Ge": 16.4}}, "structure": {"cell": {"a": 4.006, "b": 10.33, "c": 7.104}, "sites": [["Sc", "4c", 0, 0.0606, 0.25], ["Au", "8f", 0, 0.372, 0.0477], ["Ge", "4c", 0, 0.7753, 0.25]], "relaxed_in": "r²SCAN", "starting_structure": "a calculated one from the Alexandria database"}, "ground_state": {"method": "r²SCAN", "program": "our DFT code", "energy_above_hull_meV_per_atom": 108, "magnetic_order": "none"}, "notes_on_the_results": {"notes": ["The remaining notes are on the crystal's structure and ground state.", "The crystal's relaxation began in space group P2_1/m with 8 atoms in the primitive cell, and ended within 0.03 Å of the higher symmetry of space group Cmcm."]}, "run_times": {"this_property": ["Our DFT code, r²SCAN single point with Bader charges (8 atoms, 648 k-points): 22 s on 16 vCPUs (Intel Xeon)."]}}